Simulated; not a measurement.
{"formula": "AuAs3", "space_group": "Pmm2", "property": "plasma frequency and Fermi velocity", "method": {"name": "r²SCAN", "program": "The DFT code and BoltzTraP2 26.3.1", "known_error": "In our tests on 28 metals, its plasma frequencies missed the measured ones by 13% in the median and were mostly too high, most of all in the magnets Fe and FeSn, at 1.7 and 2.6 times the measured."}, "notes": ["BoltzTraP2 interpolated the bands from 1062 irreducible k-points. The sums over the Fermi surface are at 300 K, without spin–orbit coupling. The plasma frequency is Drude's, unscreened. All electrons are taken to have one mean free path λ, which isn't calculated. Correlations that make electrons heavier are left out."], "values": {"plasma_frequency_eV": 7.4, "rms_fermi_velocity_1e5_m_per_s": 11.4, "resistivity_times_mean_free_path_1e-16_ohm_m2": 10.7, "lowest_plasma_frequency_eV": 6.36, "highest_plasma_frequency_eV": 8.51, "resistivity_times_mean_free_path_along_best_axis_1e-16_ohm_m2": 8.42, "resistivity_times_mean_free_path_along_worst_axis_1e-16_ohm_m2": 14.1}, "structure": {"cell": {"a": 3.667, "b": 5.354, "c": 4.072}, "sites": [["Au", "1a", 0, 0, 0], ["As", "1b", 0, 0.5, 0.0468], ["As", "1c", 0.5, 0, 0.5063], ["As", "1d", 0.5, 0.5, 0.4513]], "relaxed_in": "r²SCAN", "starting_structure": "a calculated one from the Alexandria database"}, "ground_state": {"method": "r²SCAN", "program": "dft", "energy_above_hull_meV_per_atom": 120, "magnetic_order": "none"}, "notes_on_the_results": {"notes": ["The plasma frequency is 8.51 eV along b, 7.18 along a and 6.36 along c, with a root mean square of 7.40. On their own k-mesh, these sums have 0.32 states per eV and atom at the Fermi level.", "The resistivity times λ is 8.42 × 10⁻¹⁶ Ω m² along b, 10.9 along a and 14.1 along c, with a harmonic mean of 10.7."]}, "run_times": {"this_property": ["r²SCAN single point with band energies, 4 runs (4 atoms, 540 k-points): from 12 s (bands at 160 k-points) to 18 s (bands at 320 k-points) on 4 vCPUs (AMD EPYC), summing to 63 s.", "r²SCAN single point with band energies (4 atoms, 540 k-points, bands at 1,062 k-points): 13 s on 16 vCPUs (AMD EPYC).", "BoltzTraP2, band interpolation and Boltzmann transport, 3 runs (4 atoms, 4 bands): from 9 s (160 irreducible k-points) to 14 s (1,062 irreducible k-points) on 4 vCPUs (Intel Xeon), summing to 32 s.", "Together these used 9.8 vCPU-minutes."]}}